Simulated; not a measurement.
{"formula": "Ag3MnI2F6", "space_group": "C2/m", "property": "magnetocrystalline anisotropy and orbital moments", "method": {"name": "r²SCAN with spin–orbit coupling, by second variation with a local stand-in for r²SCAN's exchange–correlation kernel in the spins' response", "program": "dft", "known_error": "On 20 ferromagnetic metals in our tests, given their measured structures and orders, it had the measured easy direction for 15 and the anisotropy constant within a factor of two for 10, but another order can reverse its sign."}, "notes": ["The finest k-mesh has 1,536 points, with 128 empty bands and a smearing of 0.1 eV.", "An element's sites are numbered as they come in the structure.", "The remaining notes are on the crystal's structure and ground state.", "r²SCAN+U can choose the wrong magnetic order, or give one to a crystal that really has none."], "caution": "The crystal's structure or ground state is in some doubt; see the notes after the results.", "structure": {"cell": {"a": 12.724, "b": 6.409, "c": 5.512, "beta": 91.13}, "sites": [["Ag", "2a", 0, 0, 0], ["Ag", "4f", 0.25, 0.25, 0.5], ["Mn", "2d", 0, 0.5, 0.5], ["I", "4i", 0.2055, 0, 0.889], ["F", "4i", 0.3816, 0, 0.3099], ["F", "8j", 0.0604, 0.2967, 0.3175]], "relaxed_in": "r²SCAN+U (U = 1.7 eV on Mn)", "starting_structure": "a calculated one from the Alexandria database"}, "values": {"anisotropy_constant_MJ_per_m3": null}, "ground_state": {"method": "r²SCAN+U", "program": "dft", "energy_above_hull_meV_per_atom": 57, "magnetic_order": "ferromagnetic"}, "notes_on_the_results": {"notes": ["None of the figures below is given as a value, since it is an oxide or a halide that comes out as a metal, which is often false and then spoils the anisotropy.", "Spin–orbit coupling is added to the collinear state by second variation. In r²SCAN the spin moments within atomic spheres are Ag1 −0.04, Ag2 −0.04, Mn 2.45, I −0.06 μB. This calculation leaves out the U, so its moments and gap differ from the ground state's. The net spin moment gives μ₀M = 0.14 T.", "The easiest direction comes out as b. Spins along [1 0 −0.07] cost 0.032 meV per magnetic atom more, and along [0.02 0 1], the hardest, 0.248. The barrier between the first two is K = 0.023 MJ/m³, to within about 0.088 from the k-points and their smearing.", "Orbital moments within atomic spheres, in second variation, with the spins along b and then along [1 0 −0.07], and positive where parallel to the atom's spin: Ag1 −0.004 and 0.005; Mn −0.020 and −0.017; I 0.011 and 0.011 μB.", "The remaining notes are on the crystal's structure and ground state.", "The ground state's Fermi level lies about 0.6 eV below a gap of about 1.1 eV, with 1 hole between them for every 12 atoms.", "The crystal comes out as a metal with its U, which suits insulators: a U favours moments, and an order of charges or orbitals that would open a gap can be missed."]}, "run_times": {"this_property": ["r²SCAN single point with force-theorem magnetic anisotropy, 2 runs (12 atoms, 192 k-points, spin-polarised): 39 s and 5.3 min (1,536-point k-mesh for the non-self-consistent bands) on 16 vCPUs.", "pymatgen, Ewald sums of magnetic dipoles: 2 s on 4 vCPUs (AMD EPYC).", "Together these used 96 vCPU-minutes."]}}